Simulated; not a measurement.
{"formula": "CuTaO3F", "space_group": "P-1", "property": "magnetic ordering temperature, exchange couplings and magnons", "method": {"name": "r²SCAN+U (U = 3 eV on Cu) fit to collinear orders' energies, with a classical Monte Carlo", "program": "The DFT code and UppASD 6.0.2", "known_error": "Our tests had too few crystals with such spins to give its error."}, "notes": ["The couplings are from the energies of collinear orders, with the relaxed crystal held. 25 runs were made, in cells of up to 24 atoms. The k-meshes have 30 to 72 points.", "The magnons are from linear spin-wave theory without anisotropy.", "Without a U, this fit gave KCuF₃ five times its measured temperature, so with spins on Cu its temperatures may be far too high.", "The Curie–Weiss temperature is much rougher than an ordering temperature, and can have the wrong sign where couplings compete.", "A coupling's neighbours are the number of such pairs that an atom of its first site has, on average.", "With the same couplings, quantum spins S would have mean-field and Curie–Weiss temperatures (S + 1)/S times as large as these classical ones.", "With a U the couplings and magnons may still be too strong. Classical spins order too low, which can hide that in the temperature.", "The values leave out spin–orbit coupling.", "The remaining notes are on the crystal's structure and ground state.", "In our tests on ten oxides and oxychlorides of divalent Cu, the gap in r²SCAN with a U missed measured ones by 0.4 eV on average, and was from 1.0 too narrow to 0.4 too wide.", "r²SCAN+U can choose the wrong magnetic order, or give one to a crystal that really has none."], "structure": {"cell": {"a": 3.783, "b": 6.595, "c": 6.593, "alpha": 67.03, "beta": 86.93, "gamma": 81.8}, "sites": [["Cu", "2i", 0.2134, 0.3567, 0.1915], ["Ta", "2i", 0.2361, 0.1615, 0.781], ["O", "2i", 0.1802, 0.3946, 0.8878], ["O", "2i", 0.2238, 0.3073, 0.4896], ["O", "2i", 0.2515, 0.9185, 0.1439], ["F", "2i", 0.3284, 0.8511, 0.7598]], "relaxed_in": "r²SCAN+U (U = 3 eV on Cu)", "starting_structure": "a calculated one from the Open Quantum Materials Database"}, "values": {"neel_temperature_K": null, "mean_field_temperature_K": 26, "curie_weiss_temperature_K": 12, "model_keeps_the_order": true, "magnon_bandwidth_meV": 23, "fastest_magnon_speed_km_per_s": 3.7, "slowest_magnon_speed_km_per_s": 0.21, "mean_spins_with_what_they_induce_μB": {"Cu": 1.0}, "chief_couplings": [{"pair": "Cu–Cu", "distance_Å": 2.9, "neighbours": 1, "spins": "parallel", "J_meV": 4.71}, {"pair": "Cu–Cu", "distance_Å": 3.39, "neighbours": 1, "spins": "parallel", "J_meV": -0.02}, {"pair": "Cu–Cu", "distance_Å": 3.78, "neighbours": 2, "spins": "parallel", "J_meV": -0.04}, {"pair": "Cu–Cu", "distance_Å": 5.15, "neighbours": 1, "spins": "opposed", "J_meV": -0.14}, {"pair": "Cu–Cu", "distance_Å": 5.21, "neighbours": 1, "spins": "parallel", "J_meV": 0.1}, {"pair": "Cu–Cu", "distance_Å": 6.25, "neighbours": 1, "spins": "opposed", "J_meV": -1.08}, {"pair": "Cu–Cu", "distance_Å": 6.56, "neighbours": 1, "spins": "opposed", "J_meV": -0.03}, {"pair": "Cu–Cu", "distance_Å": 6.59, "neighbours": 2, "spins": "parallel", "J_meV": 0.1}, {"pair": "Cu–Cu", "distance_Å": 6.59, "neighbours": 2, "spins": "opposed", "J_meV": -0.04}, {"pair": "Cu–Cu", "distance_Å": 7.12, "neighbours": 2, "spins": "opposed", "J_meV": -0.27}]}, "ground_state": {"method": "r²SCAN+U", "program": "dft", "energy_above_hull_meV_per_atom": 36, "magnetic_order": "antiferromagnetic"}, "notes_on_the_results": {"notes": ["They are fitted to E = −Σ J e·e over pairs of unit vectors, so a positive J favours parallel spins. There are 14 couplings, out to 7.4 Å, which take in those of longer bonds. Of the couplings, 4 are too small to tell from none, and taken as none. The fit has no separate term for 4 bonds within that reach. The fit misses the energies by 0.01 meV per spin, where those energies span 6.0 meV per spin.", "All of one atom's couplings add up to: Cu +6.81 meV. In such a sum each counts as positive where it favours this order. In the model, parallel spins lie 1.9 meV per spin above this order, with the structure held.", "In the model this order is stable against every small turn, so no spiral, canting or other order lies lower.", "In a classical Monte Carlo (UppASD) it orders at 6.8 K, against 26 K in mean field. In one direction the order has next to no stiffness, so the Monte Carlo's figure depends much on the shape of the sample that was simulated, and isn't given as a value."]}, "run_times": {"this_property": ["r²SCAN+U single point, 23 runs (24 atoms, spin-polarised): from 11 s (30 k-points) to 30 s (48 k-points) on 16 vCPUs (AMD EPYC), summing to 6.2 min.", "r²SCAN+U single point, 2 runs (12 atoms, 72 k-points, spin-polarised): 21 to 34 s each on 4 vCPUs (AMD EPYC).", "UppASD, classical Heisenberg Monte Carlo temperature scan with the model's ground state and spin waves (4 spins and 28 couplings per cell, supercells of some thousands of spins): 21 s on 16 vCPUs (AMD EPYC).", "Together these used 1.8 vCPU-hours."]}}